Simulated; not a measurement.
{"formula": "Pr2Co2SiC", "space_group": "Immm", "property": "orbital make-up of the electronic states", "method": {"name": "r²SCAN, with Löwdin's projections of the states", "program": "our DFT code", "known_error": "In our tests on 61 crystals, our DFT code and VASP agreed within 0.05 eV on a centre and 1 point on a share nine times in ten, but another choice of orbitals often changes a share by 10 to 60% of itself, and typically moves a centre by 0.1 eV, or by 0.3 for an early metal's d and 0.7 for a metal's p."}, "notes": ["Our DFT code projects the states on free atoms' orbitals, made orthogonal by Löwdin's method, and our own script averages over energy, so counts and shares are approximate.", "A shell's centre is the mean energy of the middle 80% of its filled states, over all its element's atoms, and its marks are the means around their 10% and 90% points. Its count includes its share of the bonds, so a formally empty shell has one too.", "Energies are from the Fermi level, and states are counted down to −12 eV, or −17 for Pr 5d, Si 3p and C 2p. A shell may have gaps between its marks, so its centre is a mean and needn't be a level. Weight in a distant band can pull a mark far out, and the centre too.", "Densities of states are of both spins, and are converged to about 5%, except beside narrow peaks and in dips. Those at the Fermi level are averaged over about 0.1 eV, so beside a steep edge they take in its tail.", "The rest of the states lies in shells that aren't named, such as most elements' outer s, or in no orbital, as between the atoms. Most metals' empty p shells aren't projected on, so their neighbours' counts and shares take in part of that weight.", "The d shell of Pr is wide enough to take in part of the neighbours' states, so its weight in the filled states and at the Fermi level can be too high.", "The remaining notes are on the crystal's structure and ground state.", "Pr is calculated as trivalent, with its 4f electrons held in the core, so their moment and levels are left out. Its PAW file is pslibrary's, regenerated with an added f projector that was set by agreement with VASP.", "r²SCAN can give a metal moments that are too large, or that the real one lacks, and can choose the wrong order."], "values": {"filled_shells": {"Pr 5d": {"electrons_per_atom": 2.1, "centre_eV": -2.41, "lower_mark_eV": null, "upper_mark_eV": -0.5}, "Co 3d": {"electrons_per_atom": 7.9, "centre_eV": -2.15, "lower_mark_eV": -4.2, "upper_mark_eV": -0.9}, "Si 3p": {"electrons_per_atom": 3.1, "centre_eV": -3.07, "lower_mark_eV": -4.8, "upper_mark_eV": -1.0}, "C 2p": {"electrons_per_atom": 3.2, "centre_eV": -3.68, "lower_mark_eV": -5.0, "upper_mark_eV": -1.2}}, "states_at_the_fermi_level_per_eV_per_atom": 0.38, "mean_states_per_eV_per_atom_in_ranges_from_the_fermi_level": {"−1.5 to 0 eV": 0.84, "−0.3 to 0 eV": 0.54, "0 to 0.3 eV": 0.47, "0 to 1.5 eV": 0.72}, "shares_at_the_fermi_level_percent": {"Co 3d": 40, "Pr 5d": 34, "Si 3p": 10, "C 2p": 9, "the rest": 8}, "states_at_the_fermi_level_per_eV_per_atom_of_its_element": {"Pr 5d": 0.39, "Co 3d": 0.45, "Si 3p": 0.22, "C 2p": 0.2}}, "structure": {"cell": {"a": 3.918, "b": 6.055, "c": 9.14}, "sites": [["Pr", "4i", 0, 0, 0.3095], ["Co", "4g", 0, 0.2066, 0], ["Si", "2b", 0, 0.5, 0.5], ["C", "2d", 0.5, 0, 0.5]], "relaxed_in": "r²SCAN", "starting_structure": "a measured one from the Crystallography Open Database"}, "ground_state": {"method": "r²SCAN", "program": "our DFT code", "energy_above_hull_meV_per_atom": 0, "magnetic_order_without_4f_moments": "antiferromagnetic"}, "notes_on_the_results": {"notes": ["Part of Pr 5d lies far down, among the s bands, which pull its lower mark down to −7.0 eV, so that isn't given as a value.", "Within 1.5 eV of the Fermi level the density of states, per eV and atom and averaged over about 0.1 eV, is highest (1.60) at the lower end of that range. Within 1.5 eV of the Fermi level it is lowest (0.28) at −0.60 eV."]}, "run_times": {"this_property": ["Our DFT code, r²SCAN single point with density of states (12 atoms, 294 k-points, 1,440-point k-mesh for the density of states, spin-polarised): 2.1 min on 16 vCPUs (AMD EPYC)."]}}